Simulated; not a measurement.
{"formula": "Ag2TeS3", "space_group": "Cmc2_1", "property": "phonon spectrum", "method": {"name": "harmonic phonons by finite displacements in r²SCAN+rVV10", "program": "Our DFT code for the forces and phonopy 4.13 for the interpolation, with our own scripts for the force constants and sums", "known_error": "In our tests of r²SCAN, 11 of 136 crystals with a measured structure had an imaginary mode, and in 7 crystals whose lowest mode was at 20i to 73i cm⁻¹, VASP's lay within 9 cm⁻¹ of it."}, "notes": ["The force constants are from frozen waves at 6 distinct wavevectors, on a superlattice that is at least 12 Å across.", "The LO–TO splitting is from Born charges and ε∞ found by perturbation theory in our DFT code with r²SCAN.", "The optical frequencies at Γ are without the shift of the longitudinal modes.", "The zone's boundary is listed only where a wave doubles the cell.", "The dispersion's lines are in the reciprocal axes of the conventional cell, and run from Γ up to the wave that doubles the primitive cell. A point with * is interpolated, which is least sure for the lowest branches, and can make a real mode imaginary. At ζ = 0 the longitudinal modes have their shift for that direction.", "A negative frequency is an imaginary one.", "Wavevectors q are in the reciprocal axes of the conventional cell.", "The values leave out spin–orbit coupling.", "The remaining notes are on the crystal's structure and ground state.", "r²SCAN+rVV10 puts Cu's and Ag's filled d levels too high, so such a compound's gap is typically 0.6 to 1.1 eV too narrow, and can close."], "caution": "Some of these results are doubtful; see the notes after them.", "structure": {"cell": {"a": 11.06, "b": 8.575, "c": 6.36}, "sites": [["Ag", "8b", 0.1581, 0.1452, 0], ["Te", "4a", 0, 0.2896, 0.4658], ["S", "4a", 0, 0.3168, 0.838], ["S", "8b", 0.1772, 0.1384, 0.4011]], "relaxed_in": "r²SCAN+rVV10", "starting_structure": "a calculated one from the Alexandria database"}, "values": {"has_imaginary_modes": true, "most_imaginary_frequency_cm-1": -29, "most_imaginary_at": "q = (1, 0, 0)", "highest_frequency_cm-1": 354, "optical_frequencies_at_gamma_cm-1": [23, 32, 36, 37, 44, 46, 46, 66, 76, 77, 80, 90, 94, 100, 117, 163, 168, 180, 192, 196, 210, 210, 216, 231, 233, 243, 246, 316, 317, 319, 336, 345, 347], "highest_longitudinal_frequency_at_gamma_cm-1": 353, "frequencies_at_zone_boundary_cm-1": {"q = (1, 0, 0)": [-29, 19, 25, 29, 30, 32, 36, 36, 46, 65, 65, 66, 75, 75, 91, 99, 105, 122, 165, 175, 183, 184, 200, 202, 213, 217, 227, 234, 235, 244, 305, 312, 326, 345, 349, 353], "q = (1/2, 1/2, 0)": [1, 23, 24, 32, 35, 37, 40, 43, 51, 60, 68, 72, 75, 79, 86, 92, 109, 109, 168, 169, 190, 192, 195, 197, 217, 218, 225, 232, 242, 246, 312, 316, 324, 342, 344, 352], "q = (0, 0, 1/2)": [17, 17, 31, 31, 32, 32, 43, 43, 57, 57, 59, 59, 76, 76, 91, 91, 111, 111, 170, 170, 198, 198, 206, 206, 207, 207, 233, 233, 234, 234, 323, 323, 327, 327, 349, 349], "q = (1/2, 1/2, 1/2)": [17, 17, 36, 36, 37, 37, 46, 46, 49, 49, 60, 60, 80, 80, 89, 89, 111, 111, 183, 183, 190, 190, 202, 202, 209, 209, 224, 224, 238, 238, 312, 312, 330, 330, 351, 351], "q = (1, 0, 1/2)": [19, 19, 22, 22, 37, 37, 41, 41, 50, 50, 64, 64, 80, 80, 83, 83, 120, 120, 184, 184, 191, 191, 202, 202, 204, 204, 227, 227, 233, 233, 314, 314, 327, 327, 353, 353]}, "dispersion_cm-1": {"(ζ, 0, 0)": {"ζ = 0": [0, 0, 0, 23, 32, 36, 37, 44, 46, 46, 66, 76, 80, 85, 90, 94, 100, 117, 163, 168, 191, 192, 197, 210, 210, 216, 231, 234, 243, 246, 316, 317, 319, 345, 347, 353], "ζ = 1/2*": [2, 20, 22, 25, 30, 34, 38, 40, 47, 50, 68, 72, 74, 78, 93, 99, 102, 120, 167, 169, 188, 194, 196, 197, 217, 220, 224, 232, 241, 246, 308, 315, 322, 347, 349, 352], "ζ = 1": [-29, 19, 25, 29, 30, 32, 36, 36, 46, 65, 65, 66, 75, 75, 91, 99, 105, 122, 165, 175, 183, 184, 200, 202, 213, 217, 227, 234, 235, 244, 305, 312, 326, 345, 349, 353]}, "(0, ζ, 0)": {"ζ = 0": [0, 0, 0, 24, 32, 36, 37, 44, 46, 49, 66, 75, 77, 81, 90, 94, 100, 117, 163, 168, 180, 196, 196, 210, 211, 216, 231, 233, 243, 247, 316, 319, 324, 336, 346, 347], "ζ = 1/2*": [-8, 10, 26, 33, 33, 38, 40, 41, 51, 61, 66, 72, 74, 82, 82, 92, 108, 109, 164, 172, 184, 189, 197, 205, 215, 217, 225, 236, 243, 243, 313, 316, 327, 339, 343, 352], "ζ = 1": [-29, 19, 25, 29, 30, 32, 36, 36, 46, 65, 65, 66, 75, 75, 91, 99, 105, 122, 165, 175, 183, 184, 200, 202, 213, 217, 227, 234, 235, 244, 305, 312, 326, 345, 349, 353]}, "(0, 0, ζ)": {"ζ = 0": [0, 0, 0, 23, 32, 36, 37, 44, 46, 46, 66, 75, 77, 80, 90, 94, 102, 117, 163, 179, 180, 192, 196, 210, 211, 216, 231, 233, 243, 246, 316, 317, 336, 342, 345, 347], "ζ = 1/4*": [-2, 19, 24, 30, 32, 35, 42, 42, 50, 52, 58, 65, 79, 84, 86, 91, 107, 115, 165, 176, 187, 193, 201, 207, 212, 213, 232, 233, 238, 240, 318, 319, 333, 333, 347, 350], "ζ = 1/2": [17, 17, 31, 31, 32, 32, 43, 43, 57, 57, 59, 59, 76, 76, 91, 91, 111, 111, 170, 170, 198, 198, 206, 206, 207, 207, 233, 233, 234, 234, 323, 323, 327, 327, 349, 349]}}, "density_of_states": {"bin_width_cm-1": 20, "percent_of_modes": [4, 13, 11, 8, 8, 5, 0, 0, 5, 9, 9, 9, 2, 0, 0, 5, 5, 6], "percent_imaginary": 0.4}, "mean_frequency_cm-1": null, "zero_point_energy_meV_per_atom": null, "vibrational_entropy_J_per_K_mol_atoms": null, "isochoric_heat_capacity_J_per_K_mol_atoms": null}, "ground_state": {"method": "r²SCAN+rVV10", "program": "our DFT code", "energy_above_hull_meV_per_atom": 56, "magnetic_order": "none"}, "notes_on_the_results": {"notes": ["There are imaginary modes at 1 of the 6 wavevectors that were calculated. The lowest calculated mode is 29i cm⁻¹ at the zone-boundary point q = (1, 0, 0). It has 38% of its kinetic energy on Te, 36% on Ag and 26% on S. So the crystal would distort at 0 K, unless zero-point motion prevents it. Heat can make such a structure stable, which harmonic phonons can't show.", "The sums over the modes don't count as values, since they need every mode to be real. With every imaginary mode, which is 0.4% of all, taken as a real one of the same size, the sums over the zone give a mean frequency of 153 cm⁻¹, a zero-point energy of 28.5 meV per atom, and at 298 K an entropy of 42.0 and a heat capacity of 23.4 J/(K·mol of atoms). The lowest gap in the spectrum runs from 122 to 163 cm⁻¹.", "The remaining notes are on the crystal's structure and ground state.", "The crystal lies 56 meV per atom above another structure of this formula, a measured one (COD 1509712) in space group Cc."]}, "run_times": {"this_property": ["Our DFT code, r²SCAN+rVV10 single point (12 atoms, 128 k-points): 37 s on 4 vCPUs (AMD EPYC).", "Our DFT code, r²SCAN+rVV10 single point, 89 runs: from 9 s (12 atoms, 128 k-points) to 63 s (24 atoms, 64 k-points) on 16 vCPUs, summing to 43 min.", "Our DFT code, r²SCAN DFPT permittivity and Born charges with their ground state (12 atoms, 75 k-points, further k-points of its own for the field's response): 31 s on 16 vCPUs (AMD EPYC).", "phonopy, phonon spectrum and thermal properties from given force constants (12 atoms): 3 s on 4 vCPUs (AMD EPYC).", "phonopy, phonon density of states from given force constants (12 atoms): 2 s on 4 vCPUs (AMD EPYC).", "phonopy, phonon dispersion from given force constants (12 atoms): 2 s on 4 vCPUs (AMD EPYC).", "Together these used 12 vCPU-hours."]}}